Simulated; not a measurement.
{"property": "hyperfine couplings of a paramagnetic defect, as ESR and ENDOR would see them", "host": "rutile TiO₂", "formula": "TiO2", "defect": "Co on a site of Ti", "symbol": "Co_Ti", "charge": -1, "spin_S": "2", "method": "Every coupling is calculated by DFT, and not measured, in the plane-wave PAW program VASP 6.6.1 (a patched build), with the tensors as in Szász, Hornos, Marsman and Gali (Phys. Rev. B 88, 075202). Each is under its method's name: the screened hybrid HSE06; DD-PBE0, an unscreened hybrid with a share of 1/ε∞ = 0.143 of exact exchange (with ε∞ from r²SCAN in our DFT code); the meta-GGA r²SCAN; or the GGA PBEsol. With less exact exchange a trapped carrier tends to spread further. The cell has 144 sites, on r²SCAN's lattice from our DFT code, with the Γ point alone, a cutoff of 400 eV and the PAW files Co_pv, O and Ti_sv. The starting structure and the spin came from an earlier search over sites, shapes and spins, in r²SCAN and HSE06 in our DFT code. HSE06 relaxed it at that spin, aiming at forces under 0.05 eV/Å. Each method was then made self-consistent at that one structure and spin, from HSE06's orbitals. The contact term includes VASP's perturbative term for the core's polarisation at Co, O and Ti, which VASP finds with a GGA's potential in every method. No zero-field splitting is given, since this method can't give one for spins on heavier atoms or on separate anions. The calculation is scalar-relativistic, with no spin–orbit coupling, and so has no g shift and no orbital term. It has no vibrations either. Nuclear spins, moments and abundances are from EasySpin's table, after Stone (IAEA INDC(NDS)-0658 and 0650).", "lab_check": "For transition-metal guests' own nuclei, the method missed its check against 28 measured couplings: HSE06's median error in a coupling's size was 39%, with 8 within 30%. DD-PBE0's was 39%, r²SCAN's 51% and PBEsol's 48%. Even the 16 d³ and d⁵ ions of V to Fe, which have little orbital moment, were all too small in size in HSE06, by 30 to 57%. The 5 d⁷ and d⁸ ions of Co, Ni and Cu, whose orbital term is left out, were all too large, by 15 to 216%. For nuclei other than transition-metal guests' own, the method passed its check against 73 measured couplings of 45 centres: HSE06's median error in a coupling's size was 7%, with 65 within 30%. DD-PBE0's was 7%, r²SCAN's 10% and PBEsol's 19%. HSE06's median error in 16 measured quadrupole couplings' sizes was 8%, and 58 of 71 centres had the point group of their source's model. Signs weren't checked, and many of the measured values were read from abstracts or from others' tables. Another 8 measured centres have no finished calculation.", "known_error": "In tests in HSE06 on a few centres, the largest coupling of the atom with the most spin changed by up to 7% in a cell twice as large (5 centres, in SiC, AlN, Si₃N₄ and HfO₂), by up to 3% with a higher cutoff and finer grids (9 centres), and by under 1% when relaxed further (10). In the first two of those tests, weaker couplings changed by up to 11% and 6%. All of those were at the Γ point. For five more centres in smaller cells of InGaZnO₄, In₂O₃ and ZnO, three of them at a mean-value point, the higher cutoff and finer grids changed none by over 4%. In narrower gaps the spin reaches further, and the errors are larger: for Se⁺ in Si, in PBEsol, 512 sites on a mesh changed the nearest Si's coupling by about 20%, and a weaker one by over a factor of two. Each PAW file was tested on a few small radicals or free ions, against all-electron X2C in PySCF in the same functional, with the coupling's operator by our own code. Each isotope below has VASP's error in a for the worst test with s-like spin, and for the worst with pure p or d spin, whose a comes from polarisation alone, where there was such a test. Those errors are percentages of the all-electron HSE06 value, and a positive one lies on the side away from zero. With p or d spin, much of r²SCAN's and PBEsol's difference from HSE06 in a is this error in the core's treatment, so b and the atoms' spins compare the functionals more fairly. The field gradients weren't tested in that way. Quadrupole couplings of B, Zn, Ga, Ge and In may be somewhat off. Searching 47 defects again, with three times the random moves, found a state that was over 0.1 eV lower at 5 of their 154 stable charges (3%), all in oxides.", "definitions": "Couplings are for H = S·A·I, with the state's whole spin S, and include the sign of the isotope's magnetic moment. The isotropic part a is the contact term. The axial part b is half of the dipolar principal value of largest size, so an axial tensor has a + 2b along its axis and a − b across it. At g = 2, 28.0 MHz splits a line by 1 mT. Vzz is the electric field gradient's principal value of largest size, and η is |Vxx − Vyy|/|Vzz|. In the methods other than HSE06, b and Vzz are from the principal values whose axes lie nearest to HSE06's. An atom's spin is the net spin, in electrons, of all the space that is nearer to it than to any other atom, so a vacancy's is shared among its neighbours. The parts by angular momentum are those within its PAW sphere, which misses much of a diffuse orbital and can take in some of a neighbour's. Places are in Å from the defect's middle. They and the axes are in the Cartesian frame of the primitive cell below. A small v is a vacancy.", "notes": ["Another state, with S = 0, was relaxed too, and in HSE06 lies 0.03 eV below this one, which is too close to tell which is the ground state.", "Spin lies in the d shell of Co. Except in high-spin d⁵ and octahedral d³, the missing orbital term can change its couplings by up to a factor of three, or even their sign."], "structure_in_HSE06": {"in_words": "One Co lies on a 6-fold site of Ti, with 6 O at 1.97 to 2.01 Å.", "atoms_as_element_x_y_z_spin": ["Co 0.00 0.00 0.00 3.22", "O -1.39 -1.39 0.00 0.12", "O 1.39 1.39 0.00 0.12", "O 0.92 -0.92 -1.54 0.11", "O -0.92 0.92 1.54 0.11", "O -0.92 0.92 -1.54 0.11", "O 0.92 -0.92 1.54 0.11"]}, "spin_on_all_atoms_by_element": {"HSE06": {"Co": 3.22, "O": 0.73, "Ti": 0.05}, "DD-PBE0": {"Co": 3.1, "O": 0.82, "Ti": 0.08}, "r²SCAN": {"Co": 3.05, "O": 0.86, "Ti": 0.08}, "PBEsol": {"Co": 2.85, "O": 1.0, "Ti": 0.15}}, "isotopes": {"⁵⁹Co": {"I": "7/2", "γ/2π_MHz/T": 10.077, "Q_barn": 0.42, "natural_abundance_percent": 100.0, "tests_on_radicals": {"with pure d spin": {"all_electron_a_in_HSE06_MHz": -307, "VASP's_error_percent": {"HSE06": 6, "r²SCAN": 34, "PBEsol": 7}}}}, "¹⁷O": {"I": "5/2", "γ/2π_MHz/T": -5.774, "Q_barn": -0.0256, "natural_abundance_percent": 0.038, "tests_on_radicals": {"with s-like spin": {"all_electron_a_in_HSE06_MHz": -275, "VASP's_error_percent": {"HSE06": 3, "r²SCAN": 15, "PBEsol": 6}}, "with pure p spin": {"all_electron_a_in_HSE06_MHz": -58.8, "VASP's_error_percent": {"HSE06": 5, "r²SCAN": 69, "PBEsol": 19}}, "VASP's_error_in_b_in_HSE06_percent": 2}}, "⁴⁷Ti": {"I": "5/2", "γ/2π_MHz/T": -2.404, "Q_barn": 0.302, "natural_abundance_percent": 7.44, "tests_on_radicals": {"with pure d spin": {"all_electron_a_in_HSE06_MHz": 54.8, "VASP's_error_percent": {"HSE06": 21, "r²SCAN": -7}}, "with s-like spin": {"all_electron_a_in_HSE06_MHz": -40.1, "VASP's_error_percent": {"HSE06": -18, "r²SCAN": 28, "PBEsol": -20}}, "VASP's_error_in_b_in_HSE06_percent": 6}}}, "about_the_shells": "No symmetry was imposed on the runs. The approximate point group has those of the crystal's operations that keep the nearby atoms within 0.07 Å (0.2 Å in a flexible network, if its bonds match), and the main spins and their couplings within 15%, in HSE06 or on a mesh if one was run. Spins and tensors are averaged over it, since the supercell and its k-point often have less symmetry than the defect. Where they split like nuclei by more than that, the group found is too low. A shell is the nuclei of one element that lie about as far from the defect's middle and whose principal values match within about 5% of the largest, by symmetry or by chance. Its values are their mean, and its place, neighbours and axis are those of one of them. Only the defect's own atoms, those with the most spin and the most strongly coupled are given, and none that lies nearly as close to the defect's image in the next cell. The values are for one frozen structure, whose spin can be gathered on fewer atoms than ESR finds. A real centre that hops or tunnels between like distortions shows their average, and one on another of the host's sites may differ.", "approximate_point_group": "D2h", "shells": [{"nucleus": "⁵⁹Co", "count": 1, "role": "the defect's own and the one with the most spin in HSE06", "place_Å": "0.00 0.00 0.00", "neighbours": "6 O at 1.97 to 2.01 Å", "spin_on_each_atom": {"HSE06": 3.217, "DD-PBE0": 3.098, "r²SCAN": 3.053, "PBEsol": 2.853}, "spin_in_its_sphere_in_HSE06": {"p": 0.005, "d": 3.185}, "isotropic_a_MHz": {"HSE06": -167, "DD-PBE0": -151, "r²SCAN": -138, "PBEsol": -124}, "core's_part_of_a_in_HSE06_MHz": -210, "axial_b_MHz": {"HSE06": 47.9, "DD-PBE0": 45.3, "r²SCAN": 41.4, "PBEsol": 39.1}, "principal_values_in_HSE06_MHz": [-229, -200, -71.0], "axis_of_b_in_HSE06": "0.71 0.71 0.00", "quadrupole_coupling_eQVzz/h_MHz": {"HSE06": 220, "DD-PBE0": 207, "r²SCAN": 189, "PBEsol": 177}, "η_in_HSE06": 0.19}, {"nucleus": "¹⁷O", "count": 2, "place_Å": "-1.39 -1.39 0.00", "from_the_nearest_atom_with_the_most_spin_Å": 1.97, "neighbours": "2 Ti at 1.93 to 1.94 Å and 1 Co at 1.97 Å", "spin_on_each_atom": {"HSE06": 0.122, "DD-PBE0": 0.131, "r²SCAN": 0.138, "PBEsol": 0.139}, "spin_in_its_sphere_in_HSE06": {"s": 0.008, "p": 0.1}, "isotropic_a_MHz": {"HSE06": -16.6, "DD-PBE0": -15.8, "r²SCAN": -17.8, "PBEsol": -14.4}, "core's_part_of_a_in_HSE06_MHz": 4.01, "axial_b_MHz": {"HSE06": -2.69, "DD-PBE0": -2.37, "r²SCAN": -2.37, "PBEsol": -1.66}, "principal_values_in_HSE06_MHz": [-21.9, -15.0, -12.8], "axis_of_b_in_HSE06": "0.71 0.71 0.00", "quadrupole_coupling_eQVzz/h_MHz": {"HSE06": -2.66, "DD-PBE0": -2.52, "r²SCAN": -2.46, "PBEsol": -2.32}, "η_in_HSE06": 0.62}, {"nucleus": "¹⁷O", "count": 4, "place_Å": "-0.92 0.92 1.54", "from_the_nearest_atom_with_the_most_spin_Å": 2.01, "neighbours": "2 Ti at 1.90 Å and 1 Co at 2.01 Å", "spin_on_each_atom": {"HSE06": 0.105, "DD-PBE0": 0.115, "r²SCAN": 0.117, "PBEsol": 0.13}, "spin_in_its_sphere_in_HSE06": {"s": 0.007, "p": 0.089}, "isotropic_a_MHz": {"HSE06": -13.3, "DD-PBE0": -12.8, "r²SCAN": -14.5, "PBEsol": -12.0}, "core's_part_of_a_in_HSE06_MHz": 3.68, "axial_b_MHz": {"HSE06": -3.3, "DD-PBE0": -3.11, "r²SCAN": -2.91, "PBEsol": -2.55}, "principal_values_in_HSE06_MHz": [-19.9, -12.1, -7.96], "axis_of_b_in_HSE06": "-0.42 0.42 0.81", "quadrupole_coupling_eQVzz/h_MHz": {"HSE06": -1.88, "DD-PBE0": -1.81, "r²SCAN": -1.66, "PBEsol": -1.76}, "η_in_HSE06": 0.78}, {"nucleus": "¹⁷O", "count": 2, "place_Å": "-3.18 -3.18 0.00", "from_the_nearest_atom_with_the_most_spin_Å": 4.5, "neighbours": "3 Ti at 1.94 to 1.99 Å", "spin_on_each_atom": {"HSE06": 0.004, "DD-PBE0": 0.005, "r²SCAN": 0.005, "PBEsol": 0.007}, "spin_in_its_sphere_in_HSE06": {"p": 0.002}, "isotropic_a_MHz": {"HSE06": -0.4, "DD-PBE0": -0.42, "r²SCAN": -0.53, "PBEsol": -0.46}, "core's_part_of_a_in_HSE06_MHz": 0.07, "axial_b_MHz": {"HSE06": -0.22, "DD-PBE0": -0.23, "r²SCAN": -0.25, "PBEsol": -0.24}, "principal_values_in_HSE06_MHz": [-0.85, -0.21, -0.14], "axis_of_b_in_HSE06": "0.71 0.71 0.00", "quadrupole_coupling_eQVzz/h_MHz": {"HSE06": 1.75, "DD-PBE0": 1.49, "r²SCAN": 1.4, "PBEsol": 1.05}, "η_in_HSE06": 0.92}, {"nucleus": "⁴⁷Ti", "count": 2, "place_Å": "0.00 0.00 2.93", "from_the_nearest_atom_with_the_most_spin_Å": 2.93, "neighbours": "6 O at 1.90 to 1.99 Å", "spin_on_each_atom": {"HSE06": -0.003, "DD-PBE0": -0.001, "r²SCAN": -0.002, "PBEsol": 0.003}, "spin_in_its_sphere_in_HSE06": {"s": -0.001, "d": -0.004}, "isotropic_a_MHz": {"HSE06": 0.39, "DD-PBE0": 0.41, "r²SCAN": 0.56, "PBEsol": 0.49}, "core's_part_of_a_in_HSE06_MHz": -0.05, "axial_b_MHz": {"HSE06": -0.15, "DD-PBE0": -0.15, "r²SCAN": -0.15, "PBEsol": -0.15}, "principal_values_in_HSE06_MHz": [0.61, 0.47, 0.08], "axis_of_b_in_HSE06": "0.00 0.00 1.00", "quadrupole_coupling_eQVzz/h_MHz": {"HSE06": 17.6, "DD-PBE0": 17.1, "r²SCAN": 17.0, "PBEsol": 16.5}, "η_in_HSE06": 0.92}, {"nucleus": "⁴⁷Ti", "count": 4, "place_Å": "-2.28 -2.29 1.47", "from_the_nearest_atom_with_the_most_spin_Å": 3.55, "neighbours": "6 O at 1.94 to 1.99 Å", "spin_on_each_atom": {"HSE06": 0.008, "DD-PBE0": 0.011, "r²SCAN": 0.012, "PBEsol": 0.019}, "spin_in_its_sphere_in_HSE06": {"p": 0.001, "d": 0.007}, "isotropic_a_MHz": {"HSE06": -0.19, "DD-PBE0": -0.15, "r²SCAN": -0.17, "PBEsol": 0.05}, "core's_part_of_a_in_HSE06_MHz": 0.1, "axial_b_MHz": {"HSE06": -0.18, "DD-PBE0": -0.19, "r²SCAN": -0.2, "PBEsol": -0.22}, "principal_values_in_HSE06_MHz": [-0.55, -0.07, 0.04], "axis_of_b_in_HSE06": "-0.52 -0.52 0.67", "quadrupole_coupling_eQVzz/h_MHz": {"HSE06": -19.6, "DD-PBE0": -18.8, "r²SCAN": -18.7, "PBEsol": -17.1}, "η_in_HSE06": 0.52}], "agreement_between_methods": {"about": "Each is against HSE06. The overlap is 1 − Σ|s − s′|/Σ(|s| + |s′|) over all atoms, and is 1 where their spins are the same. The counts and the mean are over the shells above that have a principal value of 5 MHz or more in HSE06, and the mean is of the changes' sizes, in the principal value whose axis lies nearest to that of HSE06's largest.", "DD-PBE0": {"overlap_of_the_atoms'_spins": 0.97, "shells_with_the_same_sign_of_a": "3 of 3", "same_strongest_shell": true, "mean_change_in_the_largest_principal_value_percent": 6}, "r²SCAN": {"overlap_of_the_atoms'_spins": 0.96, "shells_with_the_same_sign_of_a": "3 of 3", "same_strongest_shell": true, "mean_change_in_the_largest_principal_value_percent": 7}, "PBEsol": {"overlap_of_the_atoms'_spins": 0.91, "shells_with_the_same_sign_of_a": "3 of 3", "same_strongest_shell": true, "mean_change_in_the_largest_principal_value_percent": 18}}, "host_crystal": {"space_group": "P4_2/mnm", "primitive_cell_Å": ["0.0000 0.0000 2.9532", "4.5962 0.0000 0.0000", "0.0000 4.5962 0.0000"], "supercell_matrix": [[3, 0, 2], [-3, 2, 0], [-3, 0, 2]], "nearest_image_Å": 12.8}, "run_times": ["a rough start in PBEsol or PBEsol+U, an HSE06 relaxation, and the couplings in HSE06 and then in the three other methods, in VASP (144 atoms): 5,923 s on 16 vCPUs (AMD EPYC).", "a rough start in PBEsol or PBEsol+U and an HSE06 relaxation of the other state, in VASP (144 atoms): 3,037 s on 16 vCPUs (Intel Xeon)."]}